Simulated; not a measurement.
{"formula": "WCo2RuP4", "space_group": "P-6m2", "property": "band gap", "method": {"name": "HSE06, without phonons or spin–orbit coupling, but for the values that name the coupling", "program": "dft", "known_error": "In our tests HSE06 closed several narrow gaps, of up to 0.3 eV, and an optical one of 0.75 eV. A zero can also be false where the real crystal has a lower symmetry."}, "notes": ["The remaining notes are on the crystal's structure and ground state.", "r²SCAN puts the magnetic metals Cr, Fe and Co too low in energy beside many of their compounds, so one that has been made can seem unstable, most of all where that element is among its competing phases."], "values": {"band_gap_eV": 0.0, "band_gap_with_spin_orbit_eV": 0.0}, "structure": {"cell": {"a": 3.332, "c": 10.761}, "sites": [["W", "1a", 0, 0, 0], ["Co", "2g", 0, 0, 0.2577], ["Ru", "1b", 0, 0, 0.5], ["P", "2h", "1/3", "2/3", 0.1444], ["P", "2i", "2/3", "1/3", 0.3648]], "relaxed_in": "r²SCAN", "starting_structure": "a calculated one from the Open Quantum Materials Database"}, "ground_state": {"method": "r²SCAN", "program": "dft", "energy_above_hull_meV_per_atom": 73, "band_gap_eV": 0.0, "band_gap_with_spin_orbit_eV": 0.0, "magnetic_order": "none"}, "notes_on_the_results": {"notes": ["When HSE06 is made self-consistent with spin–orbit coupling, there is still no gap."]}, "run_times": {"this_property": ["HSE06 single point with band energies (8 atoms, 192 k-points, bands at 8 k-points): 33 s on 16 vCPUs (AMD EPYC).", "r²SCAN+SOC single point with band energies (8 atoms, 300 k-points, with a search for the band edges over many further k-points): 11 s on 16 vCPUs (AMD EPYC).", "HSE06+SOC single point with band energies (8 atoms, 192 k-points, bands at 4 k-points): 4.5 min on 16 vCPUs (AMD EPYC).", "Together these used 83 vCPU-minutes."]}}